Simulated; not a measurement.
{"formula": "Cs2ZnSiS4", "space_group": "Fddd", "property": "spin–orbit splittings at the band edges", "method": {"name": "r²SCAN with spin–orbit coupling", "program": "dft", "known_error": "In our tests on 11 semiconductors with no atom heavier than tellurium, r²SCAN's split-off energies were typically 5% under the measured ones (in Carrier and Wei, arXiv:cond-mat/0403409), while its gaps are usually too narrow, and its spin splittings have had only one test against measurement (Sakano et al., arXiv:1205.3005)."}, "notes": ["The bands, and so the gap, were made self-consistent with spin–orbit coupling, with no atom moved.", "The crystal has an inversion, which with time reversal keeps every level twofold, so no band's spins are split.", "Coordinates of k are in the reciprocal axes of the conventional cell.", "The remaining notes are on the crystal's structure and ground state.", "The gap in r²SCAN+rVV10 is typically 20 to 30% too narrow, by our tests."], "caution": "The crystal's structure or ground state is in some doubt; see the notes after the results.", "values": {"r²SCAN_gap_without_the_coupling_eV": 3.74, "r²SCAN_gap_with_the_coupling_eV": 3.74, "valence_top_at": "near k = (0.54, 0.04, 0.04)", "conduction_bottom_at": "Γ", "valence_spin_splitting_meV": 0, "valence_spin_splitting_coefficient_α_eV_Å": 0, "conduction_spin_splitting_meV": 0, "conduction_spin_splitting_coefficient_α_eV_Å": 0}, "structure": {"origin_choice": 2, "cell": {"a": 5.788, "b": 13.348, "c": 24.354}, "sites": [["Cs", "16g", 0.125, 0.125, 0.3012], ["Zn", "8a", 0.125, 0.125, 0.125], ["Si", "8b", 0.125, 0.125, 0.625], ["S", "32h", 0.0994, 0.285, 0.8257]], "relaxed_in": "r²SCAN+rVV10", "starting_structure": "a calculated one from the Alexandria database"}, "ground_state": {"method": "r²SCAN+rVV10", "program": "dft", "energy_above_hull_meV_per_atom": 10, "magnetic_order": "none"}, "notes_on_the_results": {"notes": ["Without the coupling, neither edge is a threefold level that lies clear of the other bands, so no split-off energy is given.", "The remaining notes are on the crystal's structure and ground state.", "The crystal lies 10 meV per atom above another structure of this formula, one from our own calculations in space group C2."]}, "run_times": {"this_property": ["r²SCAN single point, 2 runs (16 atoms): 6 s (20 k-points) and 10 s (80 k-points) on 4 vCPUs (AMD EPYC).", "r²SCAN single point with band energies, 2 runs (16 atoms, 20 k-points): 6 s (bands at 27 k-points) and 11 s (bands at 64 k-points) on 16 vCPUs (Intel Xeon).", "r²SCAN single point with band energies (16 atoms, 20 k-points, bands at 21 k-points): 11 s on 4 vCPUs (AMD EPYC).", "r²SCAN+SOC single point with band energies (16 atoms, 20 k-points, with a search for the band edges over many further k-points): 19 s on 16 vCPUs (Intel Xeon).", "Together these used 11 vCPU-minutes."]}}